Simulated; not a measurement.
{"film": "amorphous InGaZnO₄ (cooled at 270 K/ps)", "defect": "two added H, from a split H₂", "method": "Plane-wave PAW DFT in VASP 6.6.1, with the potentials In_d, Ga_d_GW, Zn, O and H, at 450 eV, in a periodic amorphous cell of about 72 metal atoms, made self-consistent at the one k-point (¼, ¼, ¼). Each run begins with a rough one in PBEsol, which in a charged cell gives a BRMIX warning, as it starts from neutral atoms. Every run is a single point at a structure that r²SCAN relaxed in our DFT code, in a cell that a learned potential had quenched. A defect's structure is a minimum from a search about one site. It needn't be the lowest there, nor its charge the stable one. The cell has one defect for about 100 O, and a uniform background cancels any charge. Its O are matched to the perfect film's by the least movement, which also names any vacant site, and a distance from the defect is from the nearest of that site and its H. r²SCAN and LAK are meta-GGAs, and HSE06 is a screened hybrid. A quadrupole coupling, as NMR sees it, is C_Q = eQV_zz/h, where V_zz is the largest principal value in size of the electric field gradient at the nucleus, with the atoms at rest and no spin. η is that tensor's asymmetry, from 0 to 1, and near 1 the sign of C_Q means little. Q is 2.85783 for ²H, −25.58 for ¹⁷O, 772 for ¹¹⁵In, 107 for ⁷¹Ga and 122 for ⁶⁷Zn, in mb (Pyykkö, Mol. Phys. 116, 1328, 2018), the last good to 8%. The cores are frozen, so their polarisation is left out. The atoms described are any H, any hydroxyl's O, the nearest metal to any H on metal and, where electrons are trapped, the nearby metal or pair of metals whose spheres gain most s electrons in r²SCAN. Beside an H, those must also match the metals that hold the electrons in our DFT code. If that leaves no O or no metal, the most changed one is added, which is that within 4 Å whose 1s level the defect moves most, up or down. In, Ga and Zn count as bonded to O within 2.65, 2.35 and 2.5 Å, and to H within 2.45, 2.2 and 2.25, and H to O within 1.3.", "film's_making": "The film is modelled by 8 cubic, periodic and stoichiometric cells of 168 atoms, with no surface and no hydrogen of their own. A learned potential cooled each from a melt, at 270 K/ps from 1,900 to 700 K, at no pressure. r²SCAN relaxed the cells to zero pressure, though a cube keeps a shear stress of about 1 GPa, and aged them: it put a vacancy (neutral, and +2) or a proton at each O, or a hydride beside each metal atom, relaxed, undid that and relaxed again, and kept any form that was over 0.04 eV lower with no O–O or metal–metal bond. A wider search can still find lower ones. A sputtered or ALD film isn't made so, and its structure may differ.", "known_errors": "Against PySCF's r²SCAN with all electrons in 11 small molecules, the gradients at In, Ga and Zn were on average 10 to 12% too small with the usual potentials, and 2 to 4% with semicore ones, which free the next s and p shells. With either they were about 4% too small at O, and 3% too large at H. In four cells of amorphous InGaZnO₄, semicore potentials raised In's by 10%, Ga's by 9% and Zn's by 4%. No value here is corrected for that. In five defects' cells with the usual potentials, a cutoff of 600 eV or four k-points moved an element's in r²SCAN by under 1% on average. No larger cell was tried, and no second code has repeated a film.", "lab_check": "Against seven measured couplings of Zn, Ga and O in crystalline oxides and hydroxides, r²SCAN's median miss was 20%, which misses our bar of 15%, LAK's 20% and HSE06's 18%. r²SCAN's were 20 to 26% too small at three Ga, 43% at the one Zn, and up to 17% too large at three O. With semicore potentials, which we tried afterwards, its median miss was 18%. We found none at In or H, or in a film.", "series": "Quadrupole couplings: split H₂ molecules in amorphous InGaZnO₄ (cooled at 270 K/ps)", "cell": {"name": "cell 4, site 151", "atoms_with_no_defect": "In24 Ga24 Zn24 O96", "side_Å": 12.87, "film's_density_g/cm³": 5.75}, "charge": "0", "hydrogen_is": "one H on metal and a hydroxyl", "atoms_within_4_Å_of_the_defect_or_described_below,_by_their_numbers_in_this_cell,_xyz_in_Å": "H 168: 0.00 0.00 0.00; H 169: -0.95 -1.27 0.29; O 135: 0.71 0.68 0.02; Zn 58: 0.16 -2.49 -0.02; In 21: -2.38 -0.82 1.75; Zn 52: 2.37 -0.38 -0.58; Zn 69: 0.51 1.74 1.75; In 11: 0.08 2.38 -1.24; O 114: 1.39 -1.80 -1.45; O 109: -3.05 -2.77 1.13; O 162: 0.88 -2.59 1.85; O 86: -1.33 0.92 2.26; O 151: -3.58 -0.37 -0.10; O 116: -1.09 1.23 -2.49; O 82: -0.78 -4.13 -0.72; O 87: -1.67 -1.89 3.46; Ga 42: -4.15 -2.23 -0.27; Ga 47: -0.40 -3.13 3.07; O 72: 0.42 3.41 0.56; Zn 54: -2.27 -4.66 0.73; O 112: -2.31 2.98 -0.02; O 126: 2.70 1.97 1.76; Zn 60: 0.34 -2.15 -3.20; Zn 71: -3.59 1.54 0.04; O 123: 3.61 -1.06 0.90; Ga 32: -2.03 -4.12 -2.13; O 163: 3.53 0.98 -1.31", "nuclei": [{"nucleus": "²H of atom 168", "is": "a hydroxyl's H", "neighbours_(and_how_many_O_each_metal_has)": "nearest O at 0.984 and 2.70 Å; its O has Zn at 2.04 Å (5 O), Zn at 2.06 Å (4 O), In at 2.21 Å (5 O); H at 1.61 Å", "C_Q_MHz": {"r²SCAN": 0.243, "LAK": 0.241, "HSE06": 0.245}, "η": {"r²SCAN": 0.04, "LAK": 0.04, "HSE06": 0.04}}, {"nucleus": "²H of atom 169", "is": "an H on metal", "neighbours_(and_how_many_O_each_metal_has)": "Zn at 1.68 Å (3 O), In at 2.10 Å (5 O); nearest O at 2.57 and 2.72 Å; H at 1.61 Å", "C_Q_MHz": {"r²SCAN": 0.049, "LAK": 0.052, "HSE06": 0.051}, "η": {"r²SCAN": 0.4, "LAK": 0.39, "HSE06": 0.4}}, {"nucleus": "¹⁷O of atom 135", "is": "a hydroxyl's O", "neighbours_(and_how_many_O_each_metal_has)": "Zn at 2.04 Å (5 O), Zn at 2.06 Å (4 O), In at 2.21 Å (5 O); H at 0.984 Å", "from_the_defect_Å": 0.98, "in_the_perfect_film": "Zn at 1.91 Å (4 O), Zn at 1.92 Å (5 O), In at 2.07 Å (5 O)", "moved_from_there_Å": 0.06, "in_the_perfect_film_in_r²SCAN": {"C_Q_MHz": 4.59, "η": 0.21}, "C_Q_MHz": {"r²SCAN": -4.81, "LAK": -5.03, "HSE06": -4.86}, "η": {"r²SCAN": 0.26, "LAK": 0.23, "HSE06": 0.28}}, {"nucleus": "⁶⁷Zn of atom 58", "is": "the nearest metal to an H on metal", "neighbours": "O at 2.00, 2.01 and 2.02 Å; H at 1.68 Å; nearest metal Zn at 3.05 Å", "from_the_defect_Å": 1.68, "in_the_perfect_film": "O at 1.93, 1.97, 1.99 and 2.18 Å; nearest metal Zn at 2.75 Å", "moved_from_there_Å": 0.69, "in_the_perfect_film_in_r²SCAN": {"C_Q_MHz": 25.9, "η": 0.48}, "C_Q_MHz": {"r²SCAN": -6.7, "LAK": -6.8, "HSE06": -7.0}, "η": {"r²SCAN": 0.13, "LAK": 0.16, "HSE06": 0.13}}], "other_atoms_within_4_Å": {"columns": "the atom (and its neighbours), its distance from the defect in Å, C_Q in MHz in the perfect film in r²SCAN, the same here in r²SCAN, LAK and HSE06, and η here in r²SCAN", "rows": ["In 21 (5 O and 1 H, was 5 O) 2.10 275 195 193 205 0.81", "Zn 52 (4 O) 2.47 20.8 -20.7 -21.0 -21.6 0.67", "Zn 69 (5 O) 2.52 -31.1 22.8 23.4 23.0 0.78", "In 11 (5 O) 2.68 422 -358 -355 -381 0.96", "O 114 (InZn3) 2.70 2.24 2.92 2.74 2.96 0.60", "O 109 (In2GaZn) 2.72 -1.07 -1.50 -1.54 -1.45 0.09", "O 162 (InGaZn) 2.74 5.59 5.80 5.31 6.06 0.26", "O 86 (In2Zn) 2.78 4.67 4.69 4.23 4.98 0.38", "O 151 (InGaZn2) 2.81 5.37 5.58 5.15 5.82 0.77", "O 116 (In2Zn) 2.98 4.19 4.11 3.91 4.21 0.43", "O 82 (GaZn3) 3.04 -2.84 -2.09 -2.01 -2.20 0.67", "O 87 (In2Ga) 3.31 5.02 4.94 4.61 5.19 0.89", "Ga 42 (5 O) 3.39 -24.1 -24.8 -25.1 -25.8 0.39", "Ga 47 (4 O) 3.39 -17.4 -16.9 -16.9 -17.6 0.77", "O 72 (InZn3) 3.48 -1.37 1.50 1.41 1.58 0.56", "Zn 54 (6 O) 3.66 11.6 11.7 12.1 12.0 0.88", "O 112 (InZn2) 3.77 -3.27 -3.09 -2.97 -3.11 0.89", "O 126 (InZn3) 3.78 3.52 2.63 2.42 2.76 0.77", "Zn 60 (4 O) 3.82 22.8 22.9 23.4 23.1 0.36", "Zn 71 (4 O) 3.86 -25.5 -25.4 -25.7 -26.8 0.76", "O 123 (In2Zn2) 3.87 3.31 3.34 3.22 3.44 0.32", "Ga 32 (4 O) 3.89 -17.7 -18.3 -18.2 -19.1 0.28", "O 163 (In2Zn2) 3.89 3.88 4.01 3.74 4.19 0.44"]}, "run_times": ["r²SCAN ground state, with core levels and field gradients, in VASP, 2 runs (168 to 170 atoms): 702 to 773 s each on 16 vCPUs (AMD EPYC, Intel Xeon).", "LAK ground state, with core levels and field gradients, in VASP (170 atoms): 1,184 s on 16 vCPUs (AMD EPYC).", "HSE06 ground state, with core levels and field gradients, in VASP (170 atoms): 3,139 s on 16 vCPUs (AMD EPYC)."]}